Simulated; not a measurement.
{"formula": "Bi2CuO3(SO4)", "space_group": "C2/c", "property": "relaxed structure and formation energy", "method": {"name": "r²SCAN", "program": "dft", "known_error": "On oxides and halides in our tests, it missed measured formation enthalpies by 0.07 eV per atom and volumes by 1% on average. Its competing phases and elements may have used any of our builds. Put on one zero, their energies agreed within 0.13 meV per atom in nine of ten, but about one magnetic run in fifty ended in another state."}, "notes": ["A learned potential took the relaxation's first steps, and DFT finished it. No distortion of lower symmetry was looked for, except any that an order of spins or orbitals brings, so the crystal may be unstable against one.", "The values with spin–orbit coupling rest on a further run, with no atom moved and the spins started along c. All the others leave it out. In our tests on four compounds of Pb, formation energies lay 0.12 eV per atom below measured enthalpies on average without the coupling, and 0.03 below with it.", "The hull is built from a list of measured and predicted phases of these elements, in the same method. Most of those were relaxed by a learned potential and then loosely by DFT, which in a few left the potential's cell as it was.", "In our tests the cohesive energies of 22 transition metals missed by 0.4 eV per atom on average, and a compound carries its elements' errors in proportion.", "Without spin–orbit coupling, which lowers free atoms of Tl, Pb, Bi and Po, the cohesive energy is too high.", "A label such as Bi1 counts that element's sites, in the structure's order.", "Our list of phases has no other structure of this formula, so none was compared.", "r²SCAN binds monovalent Cu in oxides too weakly against divalent Cu and the metal, by about 0.1 eV for each Cu atom in our test against measurement. So it makes Cu₂O unstable against CuO and Cu, though the real one is stable.", "Its gap is called direct or indirect in the zone of the magnetic cell, which is twice as large as the crystal's primitive cell and folds its bands.", "r²SCAN can choose the wrong magnetic order, or give one to a crystal that really has none."], "caution": "Some of these results are doubtful; see the notes after them.", "values": {"formation_energy_eV_per_atom": -1.348, "energy_above_hull_meV_per_atom": 2, "cohesive_energy_eV_per_atom": 4.19, "band_gap_eV": 1.69, "gap_is_direct": true, "least_direct_gap_eV": 1.69, "density_g_per_cm3": 6.91, "volume_Å3_per_atom": 13.66, "magnetic_order": "antiferromagnetic", "kind_of_order_is_decided_in_this_method": true, "net_moment_μB_per_formula_unit": 0.0, "formation_energy_with_spin_orbit_eV_per_atom": -1.263, "band_gap_with_spin_orbit_eV": 1.62, "dimensions_of_bonding": 3, "is_polar": false, "nearest_neighbours_Å": {"S–O": 1.48, "Cu–O": 1.95, "Bi–O": 2.24}, "neighbours": {"Bi1": "5 O (4 at 2.24 to 2.27 and 1 at 2.76 Å) [1 more O at 3.06 Å]", "Bi2": "8 O (4 at 2.24 to 2.37 and 4 at 2.71 to 2.89 Å) [2 more O at 3.28 to 3.37 Å]", "Cu": "6 O (4 at 1.95 to 1.96, 1 at 2.25 and 1 at 2.82 Å) and 1 Cu at 2.76 Å [1 more O at 3.14 Å]", "S": "4 O (2 at 1.48 and 2 at 1.49 Å)", "O1 and O2": "2 Cu at 1.95 to 1.96 Å (89 to 90° apart) and 2 Bi at 2.25 to 2.26 Å", "O3 and O8": "1 S at 1.48 to 1.49 Å and 1 Bi at 2.71 to 2.73 Å (S–O–Bi 98 to 99°)", "O4": "1 S at 1.48 Å, 1 Cu at 2.25 Å (S–O–Cu 110°) and 1 Bi at 2.89 Å", "O5": "1 S at 1.49 Å, 2 Bi at 2.71 and 2.76 Å and 1 Cu at 2.82 Å", "O6 and O7": "1 Cu at 1.95 to 1.96 Å and 3 Bi at 2.24 to 2.37 Å"}, "shortest_distances_of_other_pairs_Å": {"Cu–S": 3.08, "Bi–Cu": 3.16, "Bi–Bi": 3.68}, "lowest_mixture_of_other_formulas": [{"formula": "Bi2O2(SO4)", "space_group": "C2/c", "share_of_atoms": 0.818, "formation_energy_eV_per_atom": -1.479, "structure_is_from": "OQMD"}, {"formula": "CuO", "space_group": "C2/c", "share_of_atoms": 0.182, "formation_energy_eV_per_atom": -0.771, "structure_is_from": "the Materials Project"}], "energy_above_that_mixture_meV_per_atom": 2}, "structure": {"cell": {"a": 20.158, "b": 5.387, "c": 14.249, "beta": 129.02}, "sites": [["Bi", "8f", 0.0857, 0.0423, 0.2384], ["Bi", "8f", 0.2284, 0.0008, 0.0696], ["Cu", "8f", 0.084, 0.459, 0.854], ["S", "8f", 0.1367, 0.4487, 0.6066], ["O", "4e", 0, 0.2859, 0.25], ["O", "4e", 0, 0.8, 0.25], ["O", "8f", 0.0956, 0.2101, 0.5457], ["O", "8f", 0.0994, 0.3448, 0.0186], ["O", "8f", 0.125, 0.4988, 0.6985], ["O", "8f", 0.1672, 0.2773, 0.408], ["O", "8f", 0.1705, 0.2102, 0.8976], ["O", "8f", 0.2301, 0.43, 0.6693]], "relaxed_in": "r²SCAN", "before_relaxation": {"source": "a calculated one from the Open Quantum Materials Database", "space_group": "C2/c", "cell": {"a": 19.964, "b": 5.358, "c": 14.104, "beta": 128.91}, "sites": [["Bi", "8f", 0.0845, 0.0423, 0.2325], ["Bi", "8f", 0.2273, 0.0023, 0.0709], ["Cu", "8f", 0.0847, 0.4594, 0.8549], ["S", "8f", 0.1333, 0.4489, 0.6053], ["O", "4e", 0, 0.2852, 0.25], ["O", "4e", 0, 0.8017, 0.25], ["O", "8f", 0.092, 0.2071, 0.5437], ["O", "8f", 0.0957, 0.3411, 0.0175], ["O", "8f", 0.1207, 0.4968, 0.6982], ["O", "8f", 0.1672, 0.2747, 0.4076], ["O", "8f", 0.1709, 0.2088, 0.8967], ["O", "8f", 0.228, 0.4306, 0.6699]]}}, "notes_on_the_results": {"notes": ["Through its 5 O, Bi1 shares a face with 1 Cu, edges with 3 Bi and 1 Cu, and corners with 1 Bi (Bi–O–Bi 128°), 2 Cu and 1 S. Through its 8 O, Bi2 shares a face with 1 Cu, edges with 4 Bi, 1 Cu and 1 S, and corners with 1 Bi, 1 Cu and 2 S. Through its 6 O, Cu shares faces with 2 Bi, edges with 2 Bi and 1 Cu, and corners with 3 Bi and 2 S. Through its 4 O, S shares an edge with 1 Bi, and corners with 3 Bi and 2 Cu.", "The strongest bonds, judged by their lengths, form layers, but the longer bonds between those, of which the shortest is Bi–O at 2.71 Å, add up to enough for the network to count as three-dimensional. They wouldn't if all were about 0.1 Å longer, so calling it three-dimensional says little about how firmly the layers hold.", "The formation energy is relative to rhombohedral Bi, fcc Cu, orthorhombic S₈ and O₂ molecules.", "Without a U, the gap in r²SCAN of a compound with moments on an open d shell can be several times too narrow."]}, "run_times": {"relaxation_and_ground_state": ["The learned potential PET-MAD, first guess at the structure, which DFT may not use (44 atoms): 21 s on 4 vCPUs (AMD EPYC).", "r²SCAN single point, 16 runs: from 9 s (44 atoms, 24 k-points, light settings) to 33 s (88 atoms, 12 k-points, spin-polarised, light settings) on 16 vCPUs (AMD EPYC), summing to 5.8 min.", "r²SCAN relaxation, 3 runs (spin-polarised): from 43 s (44 atoms, 81 k-points, 2 steps) to 5.3 min (88 atoms, 36 k-points, 6 steps) on 16 vCPUs (AMD EPYC), summing to 7.3 min.", "r²SCAN single point with band energies, 3 runs (88 atoms, spin-polarised): from 75 s (6 k-points, bands at 13 k-points) to 5.7 min (36 k-points, bands at 60 k-points) on 16 vCPUs (AMD EPYC), summing to 12 min.", "r²SCAN+SOC single point with band energies (88 atoms, 6 k-points, bands at 13 k-points): 4.7 min on 16 vCPUs (AMD EPYC).", "Together these used 8.0 vCPU-hours."]}}